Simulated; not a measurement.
{"formula": "Na3InV2O8", "space_group": "C2/m", "property": "electric field gradients and quadrupole couplings", "method": {"name": "r²SCAN", "program": "dft", "known_error": "In our tests on 74 crystals, 83 quadrupole couplings of various elements lay typically 10% from the measured ones, and within 25% four times in five, though small ones can be far off."}, "notes": ["The gradients are for atoms at rest. Vzz is the tensor's principal value of largest size. A coupling is the size of eQVzz/h, for the isotope's tabulated quadrupole moment Q (Stone, IAEA, INDC(NDS)-0833, 2021). A site's number counts its element's sites in the structure's order.", "Spin–orbit coupling is left out, which can move the gradients at and beside In. In our tests it moved some heavy elements' by next to nothing, and Bi's in Bi₂Se₃ by over half.", "The remaining notes are on the crystal's structure and ground state.", "In a chromate or an alkali metal's vanadate, the gap in r²SCAN can be too wide, as four were by 15 to 23% in our tests."], "caution": "Some of these results are doubtful; see the notes after them.", "values": {"sites": {"Na1": {"Vzz_1e21_V_per_m2": 0.89, "asymmetry": 0.9, "isotope": "23Na", "quadrupole_coupling_size_MHz": 2.23, "highest_NQR_line_MHz": 1.26}, "Na2": {"Vzz_1e21_V_per_m2": -1.73, "asymmetry": 0.39, "isotope": "23Na", "quadrupole_coupling_size_MHz": 4.34, "highest_NQR_line_MHz": 2.22}, "In": {"Vzz_1e21_V_per_m2": -2.32, "asymmetry": 0.2, "Vzz_axis": "at 33° to its shortest bond (to O)", "isotope": "115In", "quadrupole_coupling_size_MHz": 43.4, "highest_NQR_line_MHz": 7.21}, "V": {"Vzz_1e21_V_per_m2": -1.05, "asymmetry": 0.23, "isotope": "51V", "quadrupole_coupling_size_MHz": 1.32, "highest_NQR_line_MHz": 0.282}, "O1": {"Vzz_1e21_V_per_m2": 3.58, "asymmetry": 0.02, "isotope": "17O", "quadrupole_coupling_size_MHz": 2.22, "highest_NQR_line_MHz": 0.666}, "O2": {"Vzz_1e21_V_per_m2": 0.8, "asymmetry": 0.19, "isotope": "17O", "quadrupole_coupling_size_MHz": 0.496, "highest_NQR_line_MHz": 0.148}, "O3": {"Vzz_1e21_V_per_m2": 4.08, "asymmetry": 0.48, "isotope": "17O", "quadrupole_coupling_size_MHz": 2.52, "highest_NQR_line_MHz": 0.727}}}, "structure": {"cell": {"a": 9.058, "b": 5.784, "c": 7.067, "beta": 90.81}, "sites": [["Na", "2a", 0, 0, 0], ["Na", "4i", 0.3149, 0, 0.7691], ["In", "2c", 0, 0, 0.5], ["V", "4i", 0.3515, 0, 0.2731], ["O", "4i", 0.2344, 0, 0.4599], ["O", "4i", 0.2515, 0, 0.0755], ["O", "8j", 0.0352, 0.2558, 0.7218]], "relaxed_in": "r²SCAN", "starting_structure": "a calculated one, made by putting other elements into a structure from the Materials Project or the Crystallography Open Database and relaxing it with the learned potential PET-OMat"}, "ground_state": {"method": "r²SCAN", "program": "dft", "energy_above_hull_meV_per_atom": 0, "magnetic_order": "none"}, "notes_on_the_results": {"notes": ["By Löwdin's projections, In's p orbital along the axis of Vzz holds 0.41 electrons, and the two across it 0.40 each on average. These counts move charge from anions to cations, so they compare only between sites with like neighbours, and to about 0.03 electron. In our tests an imbalance of under 0.2 electron followed the gradient poorly.", "Where the asymmetry is near 1, Vzz's sign and axis say little."]}, "run_times": {"this_property": ["r²SCAN single point with electric field gradients (14 atoms, 192 k-points): 25 s on 4 vCPUs (Intel Xeon).", "r²SCAN single point (14 atoms, 192 k-points): 29 s on 4 vCPUs (Intel Xeon).", "Together these used 3.6 vCPU-minutes."]}}